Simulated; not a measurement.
{"formula": "MgIr4ZnGa2", "space_group": "P4/mmm", "property": "surface energy and work function", "of": {"face": "(1 0 1)", "termination": "half a plane of MgZn, with 2 Ir at 0.87 Å beneath it as cut"}, "method": {"name": "r²SCAN on a slab", "program": "dft", "known_error": "In our r²SCAN tests, work functions were 0.2 eV too low on average and up to 0.7 (37 faces of 16 crystals), and five elements' mean surface energies within 21% of measurement; compounds' are untested."}, "notes": ["The surface stress is rough: in our test on one face of a metal, it went from 0.8 to 1.9 N/m with the mesh and the thickness.", "The cut leaves half of one plane on each side, and a face that ends in a whole plane can have very different values.", "The slab is bare and stoichiometric. A learned potential (PET-OMat) chose its cut and starting positions, from which r²SCAN relaxed it. A reconstruction may have been missed, and no other thickness was tried.", "The values leave out spin–orbit coupling."], "structure": {"cell": {"a": 4.275, "c": 6.05}, "sites": [["Mg", "1a", 0, 0, 0], ["Ir", "4i", 0, 0.5, 0.2553], ["Zn", "1d", 0.5, 0.5, 0.5], ["Ga", "1b", 0, 0, 0.5], ["Ga", "1c", 0.5, 0.5, 0]], "relaxed_in": "r²SCAN", "starting_structure": "a calculated one from the Open Quantum Materials Database", "slab": {"atoms": 48, "thickness_A": 10.5, "surface_cell": {"a": 7.41, "b": 8.55, "gamma": 90.0}}}, "values": {"surface_energy_J_per_m2": 2.38, "work_function_eV": 4.18, "tensile_surface_stress_averaged_over_directions_N_per_m": 2.4, "outer_atoms_move_out_from_slab_middle_A": {"Zn": -0.09, "Mg": 0.04}}, "ground_state": {"method": "r²SCAN", "program": "dft", "energy_above_hull_meV_per_atom": 0, "magnetic_order": "none"}, "notes_on_the_results": {"notes": ["The cut breaks 18.9 Ir–Ir (2.96 to 3.09 Å), 12.6 Ir–Ga (2.60 to 2.64 Å), 12.6 Ir–Zn (2.60 Å), 12.6 Mg–Ir (2.64 Å), 9.5 Mg–Ga (3.02 to 3.03 Å) and 9.5 Zn–Ga (3.02 to 3.03 Å) bonds per nm², for the two new faces together.", "Another cut of this face gives 2.46 J/m², as the mean of its two sides.", "Another cut of this face gives 2.4 J/m², as the mean of its two sides."]}, "run_times": {"this_property": ["The learned potential PET-OMat, first guess at the structure, which DFT may not use (8 atoms): 8 s on 4 vCPUs (Intel Xeon).", "The learned potential PET-OMat, screening and relaxations of candidate slabs, 4 runs (at most 112 atoms): from 22 s (1 face) to 3.1 min (13 faces) on 16 vCPUs, summing to 4.9 min.", "r²SCAN relaxation in a fixed cell, 6 runs (cell with vacuum): from 17 s (24 atoms, 81 k-points, 4 steps) to 95 s (48 atoms, 25 k-points, 5 steps) on 16 vCPUs, summing to 5.7 min.", "r²SCAN single point, 8 runs: from 16 s (16 atoms, 891 k-points) to 2.8 min (48 atoms, 56 k-points, cell with vacuum) on 16 vCPUs (Intel Xeon), summing to 9.9 min.", "r²SCAN single point, 3 runs (8 atoms): from 30 s (1,859 k-points) to 92 s (1,976 k-points) on 4 vCPUs (Intel Xeon), summing to 2.9 min.", "Together these used 5.6 vCPU-hours.", "These runs were for 6 cuts of its faces together."]}}